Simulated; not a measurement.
{"formula": "BiAlSe3", "space_group": "Ama2", "property": "piezoelectric response", "method": {"name": "r²SCAN+rVV10, from the Berry phases and stresses of strained cells, the Born charges and the vibrations at Γ, at 0 K, with the response to a field in r²SCAN", "program": "dft", "known_error": "In our tests of r²SCAN on three crystals like wurtzite, d₃₃ was 2 to 20% from the measured one, and a soft crystal's coefficients, or those whose electrons' and atoms' parts largely cancel, can be much further off."}, "notes": ["The coefficients are the independent ones of one domain, in Voigt's notation, with x along a and y in the plane of a and b. e is for a held strain, and d for a free crystal. Both change sign in the inverted crystal.", "The values leave out spin–orbit coupling.", "The remaining notes are on the crystal's structure and ground state.", "Without spin–orbit coupling, the gap in r²SCAN+rVV10 of a compound of Pb, Bi or Po can be far wider than the real one, as it is in PbTe and Bi₂Te₃.", "With spin–orbit coupling a gap in r²SCAN+rVV10 is usually too narrow, so it needn't be nearer the real one than the gap without."], "caution": "Some of these results are doubtful; see the notes after them.", "structure": {"cell": {"a": 4.016, "b": 22.27, "c": 6.526}, "sites": [["Bi", "4b", 0.25, 0.1628, 0], ["Al", "4b", 0.25, 0.3827, 0.0562], ["Se", "4b", 0.25, 0.0699, 0.7061], ["Se", "4b", 0.25, 0.286, 0.2143], ["Se", "4b", 0.25, 0.4079, 0.7059]], "relaxed_in": "r²SCAN+rVV10", "starting_structure": "a calculated one from the Alexandria database"}, "values": {"largest_longitudinal_e_C_per_m2": null, "largest_longitudinal_d_pC_per_N": null, "largest_shear_d_pC_per_N": null, "size_of_hydrostatic_d_pC_per_N": null, "largest_longitudinal_g_mV_m_per_N": null, "largest_thickness_coupling_k2_percent": null, "largest_shear_thickness_coupling_k2_percent": null, "largest_clamped_film_e31f_C_per_m2": null, "largest_harvesting_figure_GPa": null, "e_C_per_m2": null, "d_pC_per_N": null}, "ground_state": {"method": "r²SCAN+rVV10", "program": "dft", "energy_above_hull_meV_per_atom": 32, "magnetic_order": "none"}, "notes_on_the_results": {"notes": ["No reliable coefficients were found. With the atoms free, the lowest eigenvalue of the elastic constants, which counts a shear's constant twice, is −16.1 GPa, and still −6.8 GPa with the vibrations and strains stiffened by their likely error, so in this method the structure is mechanically unstable. The lowest eigenvalue belongs to the strain ε₄, with x along a and y in the plane of a and b. What the strained cells gave in r²SCAN+rVV10 follows. Those numbers are for a cell that is held in this shape, and don't count as results. Elastic constants, with the atoms free and no field: C₁₁ = 71.7, C₁₂ = 13.6, C₁₃ = 18.0, C₂₂ = 26.9, C₂₃ = 12.0, C₃₃ = 45.5, C₄₄ = −8.1, C₅₅ = 24.1 and C₆₆ = −3.3 GPa. Piezoelectric stress coefficients, with x along a and y in the plane of a and b: e₁₅ = −0.51, e₂₄ = −0.07, e₃₁ = −0.15, e₃₂ = −0.25 and e₃₃ = 0.36 C/m².", "The lowest vibration at Γ, at 15 cm⁻¹, is too near zero to tell whether the crystal would distort."]}, "run_times": {"this_property": ["r²SCAN+rVV10 finite-difference Γ-point phonons with their ground state (10 atoms, 60 k-points): 7.7 min on 4 vCPUs (Intel Xeon Platinum 8488C).", "r²SCAN DFPT permittivity and Born charges with their ground state (10 atoms, 60 k-points, further k-points of its own for the field's response): 22 s on 16 vCPUs (AMD EPYC).", "r²SCAN+rVV10 single point with Berry-phase polarisation, 7 runs (10 atoms, 96 k-points): 27 to 92 s each on 4 vCPUs, summing to 5.3 min.", "Together these used 58 vCPU-minutes."]}}